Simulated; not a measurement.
{"formula": "C16H22Cl2N2O6PdS2", "space_group": "P-1", "property": "band gap", "method": {"name": "HSE06, without phonons or spin–orbit coupling, but for the values that name the coupling", "program": "dft", "known_error": ""}, "notes": ["If this gap lies between the filled and the empty d levels of Pd, excitations within that shell can absorb light far below it.", "Coordinates of k are in the reciprocal axes of the conventional cell."], "structure": {"cell": {"a": 4.607, "b": 9.832, "c": 12.41, "alpha": 105.46, "beta": 94.81, "gamma": 92.29}, "sites": [["N", "2i", 0.1899, 0.9955, 0.8582], ["H", "2i", 0.1003, 0.1647, 0.2401], ["H", "2i", 0.0932, 0.7462, 0.394], ["H", "2i", 0.2985, 0.6351, 0.7284], ["H", "2i", 0.27, 0.8321, 0.227], ["H", "2i", 0.3548, 0.553, 0.8941], ["H", "2i", 0.3249, 0.531, 0.5866], ["H", "2i", 0.384, 0.3732, 0.8982], ["H", "2i", 0.3061, 0.53, 0.1303], ["H", "2i", 0.3544, 0.4247, 0.3162], ["H", "2i", 0.4769, 0.9896, 0.4128], ["H", "2i", 0.4993, 0.154, 0.9438], ["Pd", "1a", 0, 0, 0], ["C", "2i", 0.0591, 0.8101, 0.5535], ["C", "2i", 0.0813, 0.9082, 0.7595], ["C", "2i", 0.1947, 0.9106, 0.6598], ["C", "2i", 0.4102, 0.5513, 0.6743], ["C", "2i", 0.4565, 0.4545, 0.8596], ["C", "2i", 0.42, 0.0859, 0.8621], ["C", "2i", 0.43, 0.0053, 0.6632], ["C", "2i", 0.4548, 0.9068, 0.2339], ["O", "2i", 0.0101, 0.3692, 0.7079], ["O", "2i", 0.1366, 0.2777, 0.4474], ["O", "2i", 0.1738, 0.8268, 0.4639], ["S", "2i", 0.3428, 0.3912, 0.7128], ["Cl", "2i", 0.0283, 0.2447, 0.0479]], "relaxed_in": "r²SCAN+rVV10", "starting_structure": "a measured one from the Crystallography Open Database"}, "values": {"band_gap_eV": 3.74, "gap_type": "indirect", "valence_top_at": "zone-boundary point k = (0.5, 0, 0)", "conduction_bottom_at": "zone-boundary point k = (0, 0.5, 0)", "least_direct_gap_eV": 3.9, "least_direct_gap_at": "zone-boundary point k = (0, 0.5, 0)", "band_gap_with_spin_orbit_eV": 3.72}, "ground_state": {"method": "r²SCAN+rVV10", "program": "dft", "energy_above_hull_meV_per_atom": 232, "band_gap_eV": 2.7, "magnetic_order": "none"}, "notes_on_the_results": {"notes": ["The gap with spin–orbit coupling is HSE06's, less the 0.02 eV that the coupling takes from the gap in r²SCAN on this structure.", "The remaining notes are on the crystal's structure and ground state.", "Its volume ends 8% smaller than in the measured structure from which it began. The calculation leaves out thermal and zero-point expansion."]}, "run_times": {"this_property": ["HSE06 single point with band energies (51 atoms, 20 k-points, bands at 7 k-points): 64 s on 32 vCPUs (Intel Xeon).", "r²SCAN single point, 2 runs (51 atoms): 5 s (20 k-points) and 17 s (84 k-points) on 16 vCPUs (AMD EPYC).", "r²SCAN single point with band energies, 2 runs (51 atoms, 20 k-points): 12 s (bands at 46 k-points) and 28 s (bands at 99 k-points) on 16 vCPUs (AMD EPYC).", "r²SCAN+SOC single point with band energies (51 atoms, 20 k-points, with a search for the band edges over many further k-points): 25 s on 16 vCPUs (AMD EPYC).", "Together these used 57 vCPU-minutes.", "Of these, the runs added for a study of the band edges with spin–orbit coupling (methods run: r²SCAN, r²SCAN+SOC) used 23 vCPU-minutes.", "A calculation may also rest on runs that weren't added for it."]}}